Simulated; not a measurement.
{"formula": "Pd3GeBi2", "space_group": "Cmc2_1", "property": "optical response and colour of a metal", "method": {"name": "r²SCAN", "program": "dft", "known_error": "In our tests on 21 metals, its reflectance near 633 nm missed the measured one by 4 percentage points in the median, but by 19 to 28 in copper, TiN and AuAl₂, and in an earlier test by 38 in VN."}, "notes": ["The spectrum is that of independent particles, without local fields or spin–orbit coupling. The free electrons' damping isn't calculated, but taken as 0.1 eV. The transitions between bands are smeared by 0.1 eV, and their lifetimes, which would smooth peaks and dips, are left out.", "A reflectance is a flat surface's at normal incidence, and the colour is that of its mirror reflection in daylight. They and ε are means over polarisations. The film is free-standing and has that mean ε, and the sunlight is AM1.5G. The sphere is far smaller than the wavelength, and a value for a range is a mean over photon energy.", "The lowest plasmon is taken as the first energy at which ε₁ rises through zero with an ε₂ under 2, or under 5 if that zero is sharp. The strongest peak of energy loss can lie far higher. Over 8 eV ε₁ often grazes zero, so the plasmon can be many eV wide, and another zero could have counted. Its energy hasn't been tested against measurement."], "values": {"unscreened_plasma_energy_of_free_electrons_eV": 3.51, "least_unscreened_plasma_energy_over_polarisations_eV": 2.75, "polarisation_of_plasmon_and_onset": "along a", "lowest_plasmon_eV": 14.58, "interband_onset_eV": null, "reflectance_percent": {"450 nm": 59, "550 nm": 61, "633 nm": 62, "650 nm": 63}, "permittivity_at_633_nm": {"ε1": -7.2, "ε2": 24}, "interband_ε2": {"0.5 eV": 91, "0.75 eV": 59, "1 eV": 61, "1.25 eV": 49, "1.5 eV": 34, "2 eV": 23, "3 eV": 14, "5 eV": 6.7}, "plasmonic_quality_−ε1/ε2_at_633_nm": 0.3, "colour_CIELAB": {"L*": 83, "a*": -1, "b*": 2, "C*": 2}, "sunlight_absorbed_by_an_opaque_piece_percent": 34, "daylight_through_a_10_nm_film_percent": 19, "width_of_hyperbolic_range_eV": 0.0, "absorption_of_a_small_sphere_in_water_um2_per_um3": {"400 to 700 nm": 14, "700 to 1350 nm": 3.6}, "mean_interband_ε2_from_800_to_2500_nm": 56}, "structure": {"cell": {"a": 12.043, "b": 6.871, "c": 5.893}, "sites": [["Pd", "4a", 0, 0.0561, 0], ["Pd", "8b", 0.1216, 0.4524, 0.0223], ["Ge", "4a", 0, 0.3, 0.3197], ["Bi", "8b", 0.172, 0.1707, 0.6989]], "relaxed_in": "r²SCAN", "starting_structure": "a calculated one from the Alexandria database"}, "ground_state": {"method": "r²SCAN", "program": "dft", "energy_above_hull_meV_per_atom": 40, "magnetic_order": "none"}, "notes_on_the_results": {"notes": ["The free electrons' plasma energy is 3.51 eV (3.9 along a, 2.8 along b and 3.8 along c). The plasmon is given for light polarised along a, where the crystal conducts best. That polarisation's ε₁ first rises through zero at 9.49 eV, but with an ε₂ of 2.5 that is too damped to count as a plasmon. With such a loss a zero counts only if its width is under a fifth of its energy, and this one's width is 6.44 eV. The lowest zero that is sharp, or has little loss, is the plasmon at 14.58 eV.", "For light polarised along a, the ε₂ of the transitions between bands is already over 1 at 0.3 eV, the lowest energy that is looked at, so no onset is given. A clear window, in which it stays under 1 just above the plasmon, is looked for only where the plasmon lies under 5 eV.", "At 633 nm, depending on the polarisation, it reflects 66% along a, 59% along b and 62% along c, a contrast of 7 points.", "The absorption of a small sphere of it in water has no strong, clear peak between 0.5 and 5 eV, but rises to 79 μm² per μm³ by 5 eV. The sphere's plasmon needs ε₁ near −3.5 and a small ε₂.", "From 0.3 eV, the lowest energy that is looked at, to 1.09 eV, ε₁ is negative for one polarisation and positive for another. But to count as hyperbolic it has to be larger in size than ε₂ in both, and no such range is 0.05 eV wide. Within that stretch it comes nearest at 0.77 eV, where ε is −15 + 60i along a, 15 + 59i along b and 2.4 + 64i along c.", "The remaining notes are on the crystal's structure and ground state.", "Spin–orbit coupling takes the ground state's density of states at the Fermi level from 0.31 to 0.38 per eV per atom."]}, "run_times": {"this_property": ["r²SCAN single point with independent-particle optics (12 atoms, 256 k-points, 199 bands, k·p interpolation between the k-points): 8.3 min on 4 vCPUs (Intel Xeon)."]}}